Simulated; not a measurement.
{"formula": "NiMn3Cm4O12", "space_group": "P-1", "property": "relaxed structure and formation energy", "method": {"name": "r²SCAN+U (U = 2.4 eV on Ni and 1.7 eV on Mn)", "program": "dft", "known_error": "On oxides and halides with a U in our tests, it missed measured formation enthalpies by 0.03 eV per atom and volumes by 1% on average."}, "notes": ["DFT took every step of the relaxation. No distortion of lower symmetry was looked for, except any that an order of spins or orbitals brings, so the crystal may be unstable against one.", "The values with spin–orbit coupling rest on a further run, with no atom moved and the spins started along c. All the others leave it out. With Pa to Cm we haven't tested the coupling's effect on the formation energy against measurement, and it can differ much between functionals and between programs.", "The hull is built from a list of measured and predicted phases of these elements, in the same method. Most of those were relaxed by a learned potential and then loosely by DFT, which in a few left the potential's cell as it was.", "The energies of the metals with a U, and of O₂, F₂ and Cl₂, each have a shift that is fitted to measured formation enthalpies.", "The density takes Cm's mass number as 247.", "A label such as Mn1 counts that element's sites, in the structure's order.", "Our list of phases has no other structure of this formula, so none was compared.", "Nearly all the compounds of Cm from which the hull is built are copies of like elements' compounds, so a missing competing phase is likelier than usual.", "Curium has no stable isotope, so this crystal is radioactive.", "In our tests on oxides, the gap in r²SCAN with a U missed measured ones by 0.5 eV on average, and was about as often too wide as too narrow.", "r²SCAN+U can choose the wrong magnetic order, or give one to a crystal that really has none."], "caution": "Some of these results are doubtful; see the notes after them.", "structure": {"cell": {"a": 5.37, "b": 5.629, "c": 7.692, "alpha": 89.78, "beta": 89.66, "gamma": 89.27}, "sites": [["Ni", "1a", 0, 0, 0], ["Mn", "1b", 0, 0, 0.5], ["Mn", "1e", 0.5, 0.5, 0], ["Mn", "1h", 0.5, 0.5, 0.5], ["Cm", "2i", 0.0157, 0.5645, 0.753], ["Cm", "2i", 0.487, 0.0598, 0.7515], ["O", "2i", 0.0875, 0.0209, 0.2562], ["O", "2i", 0.214, 0.3052, 0.9547], ["O", "2i", 0.2154, 0.3119, 0.548], ["O", "2i", 0.2947, 0.8041, 0.5463], ["O", "2i", 0.3075, 0.7846, 0.9507], ["O", "2i", 0.407, 0.525, 0.2406]], "relaxed_in": "r²SCAN+U (U = 2.4 eV on Ni and 1.7 eV on Mn)", "before_relaxation": {"source": "a guess, made by putting other elements into another crystal's structure, with its cell estimated from like compounds, by learned potentials and a fit to DFT's volumes", "space_group": "P-1", "cell": {"a": 5.393, "b": 5.501, "c": 7.674, "alpha": 89.96, "beta": 89.89, "gamma": 89.79}, "sites": [["Ni", "1a", 0, 0, 0], ["Mn", "1b", 0, 0, 0.5], ["Mn", "1e", 0.5, 0.5, 0], ["Mn", "1h", 0.5, 0.5, 0.5], ["Cm", "2i", 0.0158, 0.5589, 0.754], ["Cm", "2i", 0.4877, 0.0544, 0.7525], ["O", "2i", 0.0865, 0.0224, 0.2566], ["O", "2i", 0.2152, 0.3011, 0.9556], ["O", "2i", 0.2173, 0.3052, 0.5496], ["O", "2i", 0.2925, 0.7983, 0.5484], ["O", "2i", 0.3032, 0.7847, 0.9532], ["O", "2i", 0.4085, 0.5247, 0.2428]]}}, "values": {"formation_energy_eV_per_atom": -2.794, "energy_above_hull_meV_per_atom": 4, "band_gap_eV": 0.33, "gap_is_direct": false, "least_direct_gap_eV": 0.5, "density_g_per_cm3": 10.03, "volume_Å3_per_atom": 11.62, "magnetic_order": "ferrimagnetic", "kind_of_order_is_decided_in_this_method": false, "net_moment_μB_per_formula_unit": 15.0, "formation_energy_with_spin_orbit_eV_per_atom": -2.778, "band_gap_with_spin_orbit_eV": 0.33, "dimensions_of_bonding": 3, "is_polar": false, "nearest_neighbours_Å": {"Mn–O": 1.9, "Ni–O": 2.03, "Cm–O": 2.32}, "neighbours": {"Ni": "6 O (2 at 2.03, 2 at 2.07 and 2 at 2.11 Å) [NiO₆ octahedron]", "Mn1 and Mn3": "6 O at 1.90 to 2.15 Å [MnO₆ octahedron, uneven bonds]", "Mn2": "6 O (2 at 1.92 and 4 at 1.93 Å) [MnO₆ octahedron]", "Cm1 and Cm2": "8 O at 2.32 to 2.72 Å [1 more O at 3.12 to 3.13 Å]", "O1": "1 Mn at 1.93 Å, 1 Ni at 2.03 Å (Mn–O–Ni 152°) and 2 Cm at 2.32 and 2.39 Å", "O2 and O5": "1 Mn at 1.93 Å, 1 Ni at 2.07 to 2.11 Å (Mn–O–Ni 150 to 152°) and 3 Cm at 2.37 to 2.70 Å", "O3": "2 Mn at 1.90 and 2.15 Å (150° apart) and 3 Cm (1 at 2.37, 1 at 2.56 and 1 at 2.72 Å)", "O4": "2 Mn at 1.95 and 2.06 Å (149° apart) and 3 Cm (1 at 2.39, 1 at 2.57 and 1 at 2.68 Å)", "O6": "2 Mn at 1.92 and 2.06 Å (150° apart) and 2 Cm at 2.33 and 2.41 Å"}, "shortest_distances_of_other_pairs_Å": {"Ni–Cm": 3.11, "Mn–Cm": 3.12, "Cm–Cm": 3.78, "Ni–Mn": 3.85, "Mn–Mn": 3.85}, "lowest_mixture_of_other_formulas": [{"formula": "MnCmO3", "space_group": "Pnma", "share_of_atoms": 0.5, "formation_energy_eV_per_atom": -2.889, "structure_is_by_analogy": true}, {"formula": "NiMnCm2O6", "space_group": "P2_1/c", "share_of_atoms": 0.5, "formation_energy_eV_per_atom": -2.706, "structure_is_by_analogy": true}], "energy_above_that_mixture_meV_per_atom": 4}, "notes_on_the_results": {"notes": ["Through its 6 O, Ni shares faces with 2 Cm, edges with 4 Cm, and corners with 6 Mn and 2 Cm. Through its 6 O, Mn1 shares faces with 2 Cm, edges with 4 Cm, and corners with 2 Ni, 4 Mn (Mn–O–Mn 149 to 150°) and 2 Cm. Through its 6 O, Mn2 shares faces with 2 Cm, edges with 4 Cm, and corners with 4 Ni, 2 Mn (Mn–O–Mn 150°) and 2 Cm. Through its 6 O, Mn3 shares faces with 2 Cm, edges with 4 Cm, and corners with 6 Mn (Mn–O–Mn 149 to 150°) and 2 Cm. Through its 8 O, Cm1 shares faces with 1 Ni and 1 Mn, edges with 4 Mn and 4 Cm, and corners with 1 Ni, 1 Mn and 6 Cm. Through its 8 O, Cm2 shares faces with 2 Mn, edges with 2 Ni, 2 Mn and 4 Cm, and corners with 2 Mn and 6 Cm.", "The formation energy is relative to Ni's fitted energy, Mn's fitted energy, antiferromagnetic distorted double hcp Cm and O₂'s fitted energy.", "The relaxed crystal is itself among the listed phases, one built by analogy with a form of Nd₄NiMn₃O₁₂.", "The magnetic order is undecided, since the lowest states are too close to rank with confidence.", "Occupations of the d shells' natural orbitals, out of 1 for each spin, with U = 1.7 eV on Mn and 2.4 eV on Ni: Ni, majority 1.00 × 2, 0.99, 0.98 × 2 and minority 0.99 × 3, 0.16, 0.14; Mn1, majority 1.00, 0.99 × 2, 0.93, 0.51 and minority 0.24, 0.16, 0.09, 0.08, 0.07; Mn2, majority 0.99 × 3, 0.56, 0.52 and minority 0.29, 0.28, 0.13, 0.12, 0.11; Mn3, majority 1.00, 0.99 × 2, 0.92, 0.54 and minority 0.23, 0.16, 0.09, 0.08, 0.06.", "The electrons with a U may settle in several states, and this is the lowest that a search found in this cell.", "The band gap is indirect, from a point near k = (0.36, 0.15, 0.46) to a point near k = (0.33, 0.32, 0.03). Both edges of the gap belong to the minority spin. The least direct gap within one spin lies at a point near k = (0.3, 0.3, 0.1). Here k is in the reciprocal axes of the conventional cell.", "Spin–orbit coupling changes the gap by at most a third, and on average narrows the direct gaps by under a third of the least one, so the bands are taken not to be inverted by it."]}, "run_times": {"relaxation_and_ground_state": ["r²SCAN+U single point, 67 runs (spin-polarised): from 11 s (20 atoms, 36 k-points) to 3.0 min (40 atoms, 48 k-points, light settings) on 16 vCPUs, summing to 64 min.", "r²SCAN+U single point, 2 runs (20 atoms, 24 k-points, spin-polarised, light settings): 40 to 51 s each on 4 vCPUs (Intel Xeon).", "r²SCAN+U search for the lowest filling of the orbitals, 2 runs (20 atoms, 12 k-points, spin-polarised, light settings): 35 s to 2.7 min each on 4 vCPUs (Intel Xeon).", "r²SCAN+U relaxation, 5 runs (spin-polarised): from 2.2 min (20 atoms, 80 k-points, 8 steps) to 7.1 min (40 atoms, 48 k-points, 9 steps) on 16 vCPUs (AMD EPYC), summing to 20 min.", "r²SCAN+U single point with band energies, 4 runs (20 atoms, spin-polarised): from 40 s (168 k-points, bands at 76 k-points) to 3.5 min (168 k-points, bands at 277 k-points) on 16 vCPUs, summing to 7.5 min.", "r²SCAN+U+SOC single point with band energies, 2 runs (20 atoms, 60 k-points): 4.3 min (bands at 20 k-points) and 36 min (with a search for the band edges over many further k-points) on 16 vCPUs.", "Together these used 36 vCPU-hours."]}}